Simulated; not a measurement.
{"formula": "YAl3(BO3)4", "space_group": "R32", "property": "relaxed structure and ground state", "method": {"name": "r²SCAN+D3", "program": "dft", "in_general": "The crystal is relaxed with density functional theory in a plane-wave PAW code, using r²SCAN+D3, with spin. That is r²SCAN, a meta-GGA functional, with the D3(BJ) correction for dispersion forces. DFT starts from a learned potential's guess (PET-MAD or PET-OMat) where that lies near the starting structure, and from the starting structure too where the guess goes far. A few collinear magnetic orders are tried wherever a moment survives, and the relaxation keeps the starting symmetry unless such an order lowers it. All this is at 0 K, for perfectly ordered crystals, without zero-point energy, spin–orbit coupling or a Hubbard U. D3 adds an attraction between pairs of atoms, whose strength goes by their elements and their numbers of neighbours. It is used with Becke–Johnson damping and without its three-body term. D4 has one, but its pair terms differ too, since they depend on charges and have other fitted numbers. In the binding between layers, chains or molecules, that difference outweighed the triples in about half of 38 crystals that we compared. For some elements the pairs' strength can change abruptly with the number of neighbours, which put steps of up to 75 meV per atom in the energies of their measured crystals as we scaled the cells. Such steps turned up with Cr, Mn, Fe, Co, Ni, Ge, Mo, Tc, Ru, Pd, In, Sn, W, Re, Tl and Pb, though seldom with some of them."}, "values": {"volume_Å3_per_atom": 8.93, "density_g_per_cm3": 3.77, "formation_energy_eV_per_atom": -3.111, "band_gap_eV": 6.12, "least_direct_gap_eV": 6.18, "magnetic_order": "none"}, "structure": {"cell": {"a": 9.271, "c": 7.196}, "sites": [["Y", "3a", 0, 0, 0], ["Al", "9d", 0.444, 0, 0], ["B", "3b", 0, 0, 0.5], ["B", "9e", 0.5572, 0, 0.5], ["O", "9e", 0.1488, 0, 0.5], ["O", "9e", 0.4087, 0, 0.5], ["O", "18f", 0.0334, 0.8162, 0.188]], "relaxed_in": "r²SCAN+D3", "starting_structure": "a calculated one from the Materials Project", "before_relaxation": {"space_group": "R32", "cell": {"a": 9.365, "c": 7.312}, "sites": [["Y", "3a", 0, 0, 0], ["Al", "9d", 0.4448, 0, 0], ["B", "3b", 0, 0, 0.5], ["B", "9e", 0.5565, 0, 0.5], ["O", "9e", 0.1486, 0, 0.5], ["O", "9e", 0.4082, 0, 0.5], ["O", "18f", 0.0324, 0.8159, 0.1882]]}}, "notes_on_the_results": {"notes": ["Relaxed YAl₃(BO₃)₄: space group R32, 20 atoms in the primitive cell, 8.93 Å³ per atom, 3.77 g/cm³", "Neighbours: Y has 6 O at 2.31 Å [distorted YO₆ trigonal prism; 6 more O at 3.05 Å]. Al has 6 O (2 at 1.86, 2 at 1.91 and 2 at 1.92 Å) [AlO₆ octahedron, angles 78 to 98°]. B1 and B2 have 3 O at 1.36 to 1.38 Å. O1 and O2 have 1 B at 1.38 Å and 2 Al at 1.91 to 1.92 Å. O3 has 1 B at 1.36 Å, 1 Al at 1.86 Å (B–O–Al 134°) and 1 Y at 2.31 Å. The shortest Al–Al distance is 2.99 Å and Y–Al 3.63 Å.", "Formation energy: −3.111 eV per atom, from hcp Y (space group P6_3/mmc, ferromagnetic in r²SCAN+D3, unlike the real metal; the moments lower it by about 40 meV per atom), fcc Al (space group Fm-3m), α-rhombohedral B (space group R-3m) and O₂ molecules.", "Magnetism: no moments survive from a start with parallel spins.", "Band gap (r²SCAN+D3): 6.12 eV, indirect, from the zone-boundary point k = (0, 1, 0.5) to a point near k = (0.03, 0, 0.56). The least direct gap is 6.18 eV, at a point near k = (0.25, 0, 0.54). Here k is in the reciprocal axes of the conventional cell."]}, "run_times": {"this_calculation": ["r²SCAN+D3 single point, 2 runs (20 atoms): 9 s (208 k-points) and 19 s (4×4×4 k-mesh, spin-polarised) on 4 vCPUs (AMD EPYC).", "r²SCAN+D3 relaxation (20 atoms, 4×4×4 k-mesh, 5 steps): 35 s on 4 vCPUs (Intel Xeon).", "r²SCAN+D3 single point with band energies (20 atoms, 4×4×4 k-mesh, bands at 64 k-points): 6 s on 16 vCPUs (AMD EPYC).", "r²SCAN+D3 single point with band energies, 2 runs (20 atoms, 4×4×4 k-mesh): 10 s (bands at 12 k-points) and 15 s (bands at 46 k-points) on 4 vCPUs (AMD EPYC).", "s-dftd3, D3 dispersion energies at several volumes (20 atoms): 2 s on 4 vCPUs (Intel Xeon).", "Together these used 7.6 vCPU-minutes."]}}